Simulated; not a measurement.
{"formula": "Ba6Ag2Al", "space_group": "Fmmm", "property": "relaxed structure and formation energy", "method": {"name": "r²SCAN+rVV10", "program": "dft", "known_error": "On layered crystals in our tests, it missed measured formation enthalpies by 0.08 eV per atom and volumes by 1.9% on average. Its competing phases and elements may have used any of our builds. Put on one zero, their energies agreed within 0.13 meV per atom in nine of ten, but about one magnetic run in fifty ended in another state."}, "notes": ["A learned potential took the relaxation's first steps, and DFT finished it. No distortion of lower symmetry was looked for, except any that an order of spins or orbitals brings, so the crystal may be unstable against one.", "The hull is built from a list of measured and predicted phases of these elements, in the same method. Most of those were relaxed by a learned potential and then loosely by DFT, which in a few left the potential's cell as it was.", "In our tests the cohesive energies of 22 transition metals missed by 0.4 eV per atom on average, and a compound carries its elements' errors in proportion.", "The states at the Fermi level are averaged over about 0.1 eV.", "A label such as Ba1 counts that element's sites, in the structure's order.", "The formation energy is relative to bcc Ba, fcc Ag and fcc Al.", "Our list of phases has no other structure of this formula, so none was compared."], "caution": "Some of these results are doubtful; see the notes after them.", "values": {"formation_energy_eV_per_atom": -0.151, "energy_above_hull_meV_per_atom": 17, "cohesive_energy_eV_per_atom": 2.76, "band_gap_eV": 0.0, "states_at_fermi_level_per_eV_per_atom": 0.92, "unenhanced_sommerfeld_coefficient_mJ_per_K2_per_mol_of_atoms": 2.16, "density_g_per_cm3": 4.53, "volume_Å3_per_atom": 43.46, "magnetic_order": "ferromagnetic", "kind_of_order_is_decided_in_this_method": false, "dimensions_of_bonding": 2, "is_polar": false, "nearest_neighbours_Å": {"Ba–Ag": 3.44, "Ba–Al": 3.51}, "neighbours": {"Ba1": "2 Ag at 3.44 Å, 2 Al at 3.53 Å and 5 Ba (1 at 3.95 and 4 at 4.15 Å)", "Ba2": "3 Ag (2 at 3.50 and 1 at 3.54 Å), 1 Al at 3.51 Å and 5 Ba (1 at 3.83, 2 at 4.09 and 2 at 4.15 Å)", "Ag": "8 Ba (2 at 3.44, 4 at 3.50 and 2 at 3.54 Å)", "Al": "8 Ba (4 at 3.51 and 4 at 3.53 Å) [cube]"}, "lowest_mixture_of_other_formulas": [{"formula": "BaAg", "space_group": "Pnma", "share_of_atoms": 0.444, "formation_energy_eV_per_atom": -0.242, "structure_is_from": "the Materials Project"}, {"formula": "Ba", "share_of_atoms": 0.356}, {"formula": "Ba4Al5", "space_group": "P6_3/mmc", "share_of_atoms": 0.2, "formation_energy_eV_per_atom": -0.304, "structure_is_from": "the Materials Project"}], "energy_above_that_mixture_meV_per_atom": 17}, "structure": {"cell": {"a": 5.851, "b": 15.304, "c": 17.473}, "sites": [["Ba", "8h", 0, 0.371, 0], ["Ba", "16m", 0, 0.125, 0.1683], ["Ag", "8i", 0, 0, 0.3387], ["Al", "4a", 0, 0, 0]], "relaxed_in": "r²SCAN+rVV10", "before_relaxation": {"source": "a calculated one from the Alexandria database", "space_group": "Fmmm", "cell": {"a": 5.937, "b": 15.275, "c": 17.771}, "sites": [["Ba", "8h", 0, 0.3708, 0], ["Ba", "16m", 0, 0.1279, 0.1663], ["Ag", "8i", 0, 0, 0.3365], ["Al", "4a", 0, 0, 0]]}}, "notes_on_the_results": {"notes": ["The strongest bonds, judged by their lengths, form layers, and the shortest contact between those is Ba–Ba at 4.72 Å.", "The relaxed crystal is itself among the listed phases, one from Alexandria.", "The magnetic order is undecided, since no order with opposed spins was tried. DFT often gives a metal weak moments that the real one lacks, so this one's may not be real."]}, "run_times": {"relaxation_and_ground_state": ["The learned potential PET-MAD, first guess at the structure, which DFT may not use (9 atoms): 13 s on 4 vCPUs (AMD EPYC).", "r²SCAN+rVV10 single point, 5 runs (9 atoms): from 11 s (81 k-points, light settings) to 47 s (81 k-points, spin-polarised, light settings) on 4 vCPUs (AMD EPYC), summing to 2.6 min.", "r²SCAN+rVV10 relaxation, 2 runs (9 atoms, spin-polarised): 50 s (160 k-points, 5 steps) and 53 s (324 k-points, 2 steps) on 16 vCPUs (AMD EPYC).", "r²SCAN+rVV10 single point with band energies (9 atoms, 324 k-points, bands at 121 k-points, spin-polarised): 56 s on 16 vCPUs (AMD EPYC).", "Together these used 54 vCPU-minutes."]}}